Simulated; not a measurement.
{"subject": "A step of wet etching: the Si–Si bond of Si(SiH₃)(SnH₃)(OH)–SiH₃, attacked in water by OH⁻, with 3 further water molecules", "context": "The cluster is a free molecule that stands for one site of SiGeSn, with no lattice to hold it. The etchant is met in TMAH, KOH and ammonia baths. Clusters and etchants are crossed systematically, so this needn't be a workable etch, and one step's rate isn't a film's etch rate.", "cluster_smiles": "O[Si:1]([SiH3])([SnH3])[SiH3:2]", "etchant_smiles": "[OH-:3]", "numbered_atoms": "1 is the centre, 2 leaves it, and 3 or an atom like it attacks. Protons on N, O, S and halogens are free to move, so the names are of the starting forms.", "total_charge": -1, "method": {"search": "A learned potential (OrbMol-v2), with a correction for the solvent that we fitted to DFT, searched at random for the complexes, intermediates and saddles, with protons passing directly or by way of the other molecules. It kept only paths on which the named etchant breaks the named bond, though a water may bind the centre too, and which leave the cluster's other bonds whole. So an attack by another of the molecules, on another bond or on a capping group may be faster. Most of that search ran on a quicker network that we taught to copy the potential, which then refined the lowest. All structures are closed shells, so no path by way of radicals, or of the solid's own electrons and holes, was searched.", "structures_and_vibrations": "B3LYP-D4 in PySCF, in a C-PCM continuum of water with SMD's radii (but at least 2 Å for metals), then converged the lowest candidates, followed each saddle downhill to both its ends by relaxations in short steps, and gave the vibrations, by differences of its forces. Its basis is def2-SVP on H to F, and def2-TZVP on heavier atoms without the main groups' f functions, with diffuse functions on N, chalcogens and halogens. Every structure, vibration and energy here is from DFT or beyond. ", "energies": "Final energies are single points by PySCF, in the def2-TZVPD basis with density fitting, in SMD's continuum of water at 25 °C, with SMD18's radii for Br and I and at least 2 Å for each metal. Elements past Kr have def2's scalar-relativistic core potentials, and there is no other relativity, no spin–orbit coupling and no counterpoise correction. The second continuum is C-PCM, with 1.2 times the van der Waals radii (1.32 Å for H, and at least 2.4 Å for metals) and no surface tensions. The values in a vacuum are on the same structures. There most ions with two or more negative charges don't bind their last electrons, which only the basis holds in. CCSD(T) is a composite estimate of its basis limit in a vacuum, with ωB97M-V's solvation energy added: Hartree–Fock in quadruple zeta, MP2's correlation extrapolated from triple and quadruple zeta (both by PySCF), and Psi4's DLPNO-CCSD(T) less its local MP2 in triple zeta, with its normal cut-offs, but for a tight one on pairs and looser ones on triples. The bases are jun-cc-pV(n+d)Z for H, B to F and Al to Cl, cc-pwCVnZ for the d block, and aug-cc-pwCVnZ less its highest diffuse shell for the heavier p block, with core potentials from Cu on. The d block's outer cores and the heavier p block's d shells are correlated, and other cores are frozen. On 14 small reactions of ours, the local approximation was 0.014 eV (0.6% of their mean size) from canonical CCSD(T) on average, and at most 0.04 eV (3%), and bound every complex a little too weakly.", "charges_and_bond_orders": "Charges, Wiberg's bond orders (both in intrinsic atomic orbitals) and frontier levels are ωB97M-V's in SMD. Atoms are numbered by their lines in that point's own structure, and angles are in degrees.", "free_energies": "A free energy adds to each method's energy the zero-point and thermal terms of a rigid rotor and harmonic oscillator, with Grimme's free-rotor entropy for soft modes, at 1 mol/L. Each state is the lowest arrangement that was found for it, with no symmetry number or entropy of conformers, so values are for one bond. Changes of conformer and of hydrogen bonds, the moves of protons away from an intermediate's centre or within the reactants' and products' complexes, and a metal's uptake of water are all taken to be fast.", "barriers_and_rates": "The barrier is the largest rise in free energy along the path, from the separate reactants, their complex, or any intermediate that is reached before that rise's top. B3LYP-D4, with estimated thermal terms, judges which minima off the path are so reached. But where such a minimum seemed deep enough to raise the barrier, and its way in lay within about 30 kJ/mol of that top, ωB97M-V at 25 °C settles it for all methods. Every method's barrier is along the path that is lowest by ωB97M-V, which needn't be its own lowest. Rates are Eyring's, with no tunnelling or recrossing. The continuum is that of pure water at 25 °C at every temperature, which is a rough stand-in for a hot or concentrated bath, and its own entropy is counted in the energy. Bringing molecules together costs a gas's entropy here, so a barrier from the separate reactants probably grows too fast with temperature, by roughly 15 kJ/mol in 100 K, and these rates give no reliable activation energy."}, "known_errors": "These calculations missed their check against measurements, in every method. On 31 measured rates of molecules in water, ωB97M-V's barriers are 13 kJ/mol (17%) off on average, which is over a hundredfold in rate. It orders 49 of 53 clearly different pairs of molecules' rates rightly, but its differences are about as far off as the measured ones are large. Against 19 etch rates of Si, Ge and their compounds, each taken as one site's barrier, it's 27 kJ/mol (30%) off, and orders only 16 of 21 clear pairs rightly, so it doesn't predict selectivities. Its 22 activation energies are 30 kJ/mol (51%) too low on average. No molecule tested an oxidation, fluoride's attack on Si, or any bond of Si or Ge but Si–O, and nothing tested HfO₂, ZrO₂, a low-k film or any III–V compound but AlN. For Si–Si and Si–H bonds, ωB97M-V's barriers are 4 kJ/mol (5%) off on average against five etch rates of silicon, in baths with no oxidant. Water's own path also runs in such a bath, so a barrier above water's doesn't mean that this etchant slows the step. In our own tests, three new searches in place of the one, with an earlier and less thorough way of following them up, moved 102 barriers by 4 kJ/mol (6%) on average, 13 of them by over 10, and by at most 26. Converging and vibrating the structures again in a triple-zeta basis on every atom moved 21 smaller cases' barriers by 1.2 kJ/mol (1.4%) on average, and by at most 4. The forces leave out the grid's response. Adding it, on a finer grid, moved 34 structures' free energies by 0.3 kJ/mol on average (0.4% of a typical barrier), and by at most 3.", "separate_reactants": {"about": "The zero of every level is the cluster alone at 1 mol/L, and the etchant together with its waters at 1 mol/L, each in the continuum.", "cluster": {"centre": "Si2", "centre's_charge": 0.45, "centre's_neighbours": [{"atoms": "Si2–Si4", "group": "SiH₃, which leaves", "length_ang": 2.353, "bond_order": 0.96, "charge": 0.36}, {"atoms": "Si2–O1", "group": "OH", "length_ang": 1.682, "bond_order": 0.74, "charge": -0.9, "hydrogen_bonds_accepted": 0, "angle_from_the_leaving_atom": 111}, {"atoms": "Si2–Si3", "group": "SiH₃", "length_ang": 2.345, "bond_order": 0.98, "charge": 0.39, "angle_from_the_leaving_atom": 110}, {"atoms": "Si2–Sn5", "group": "SnH₃", "length_ang": 2.595, "bond_order": 0.92, "charge": 0.49, "angle_from_the_leaving_atom": 109}], "highest_filled_eV": -8.89, "lowest_empty_eV": 0.671}, "etchant_with_its_waters": {"molecules": "OH⁻ + 3 H₂O", "highest_filled_eV": -9.85}}, "mechanism": "associative: the centre takes a new group, and the bond breaks afterwards", "lowest_path_found": [{"point": "the reactants' complex", "molecules": "Si₃SnH₉O⁻ + 4 H₂O", "free_energy_at_25_C_kJ_per_mol": {"ωB97M-V": -18.1, "PBE0-D3(BJ)": -20.3, "r²SCAN-D4": -23.8, "LC-ωPBE-D3(BJ)": -13.7, "ωB97M-V in C-PCM": -21.4}, "energy_without_thermal_terms_by_ωB97M-V_kJ_per_mol": -81.9, "centre": "Si2", "centre's_charge": 0.52, "centre's_neighbours": [{"atoms": "Si2–Si5", "group": "SiH₃, which leaves", "length_ang": 2.358, "bond_order": 0.94, "charge": 0.33}, {"atoms": "Si2–O1", "group": "O", "length_ang": 1.62, "bond_order": 0.89, "charge": -1.01, "hydrogen_bonds_accepted": 3, "angle_from_the_leaving_atom": 113}, {"atoms": "Si2–Si3", "group": "SiH₃", "length_ang": 2.357, "bond_order": 0.94, "charge": 0.33, "angle_from_the_leaving_atom": 107}, {"atoms": "Si2–Sn4", "group": "SnH₃", "length_ang": 2.607, "bond_order": 0.9, "charge": 0.42, "angle_from_the_leaving_atom": 106}], "imaginary_modes_counted_as_real_per_cm": ["30i", "5i"]}, {"point": "saddle 1", "what": "Between the two ends of its descents, Si2–O7 forms and H21 moves from O7 to O6.", "unstable_mode_per_cm": "668i", "that_mode_mostly_changes": ["O6–H21", "O7–H21"], "free_energy_at_25_C_kJ_per_mol": {"ωB97M-V": 31.1, "PBE0-D3(BJ)": 36.5, "r²SCAN-D4": 29.0, "LC-ωPBE-D3(BJ)": 35.9, "ωB97M-V in C-PCM": 29.0}, "energy_without_thermal_terms_by_ωB97M-V_kJ_per_mol": -31.7, "centre": "Si2", "centre's_charge": 0.46, "centre's_neighbours": [{"atoms": "Si2–Si5", "group": "SiH₃, which leaves", "length_ang": 2.339, "bond_order": 0.98, "charge": 0.4}, {"atoms": "Si2–O1", "group": "OH", "length_ang": 1.703, "bond_order": 0.68, "charge": -0.92, "hydrogen_bonds_accepted": 0, "angle_from_the_leaving_atom": 103}, {"atoms": "Si2–Si3", "group": "SiH₃", "length_ang": 2.345, "bond_order": 0.96, "charge": 0.38, "angle_from_the_leaving_atom": 114}, {"atoms": "Si2–Sn4", "group": "SnH₃", "length_ang": 2.586, "bond_order": 0.93, "charge": 0.47, "angle_from_the_leaving_atom": 112}, {"atoms": "Si2–O7", "group": "OH₂", "length_ang": 2.749, "bond_order": 0.08, "charge": -0.82, "hydrogen_bonds_accepted": 1, "angle_from_the_leaving_atom": 73}], "other_changing_bonds": [{"atoms": "O6–H21", "length_ang": 1.268, "bond_order": 0.39}, {"atoms": "O7–H21", "length_ang": 1.166, "bond_order": 0.48}], "other_imaginary_modes_counted_as_real_per_cm": ["21i"]}, {"point": "intermediate 1", "what": "an adduct", "molecules": "Si₃SnH₁₁O₂⁻ + 3 H₂O", "free_energy_at_25_C_kJ_per_mol": {"ωB97M-V": 22.6, "PBE0-D3(BJ)": 33.3, "r²SCAN-D4": 28.6, "LC-ωPBE-D3(BJ)": 33.6, "ωB97M-V in C-PCM": 14.3}, "energy_without_thermal_terms_by_ωB97M-V_kJ_per_mol": -51.6, "centre": "Si2", "centre's_charge": 0.58, "centre's_neighbours": [{"atoms": "Si2–Si5", "group": "SiH₃, which leaves", "length_ang": 2.355, "bond_order": 0.94, "charge": 0.35}, {"atoms": "Si2–O1", "group": "OH", "length_ang": 1.817, "bond_order": 0.51, "charge": -0.97, "hydrogen_bonds_accepted": 0, "angle_from_the_leaving_atom": 87}, {"atoms": "Si2–Si3", "group": "SiH₃", "length_ang": 2.356, "bond_order": 0.93, "charge": 0.33, "angle_from_the_leaving_atom": 121}, {"atoms": "Si2–Sn4", "group": "SnH₃", "length_ang": 2.604, "bond_order": 0.9, "charge": 0.4, "angle_from_the_leaving_atom": 120}, {"atoms": "Si2–O7", "group": "OH", "length_ang": 1.912, "bond_order": 0.42, "charge": -0.87, "hydrogen_bonds_accepted": 2, "angle_from_the_leaving_atom": 89}]}, {"point": "saddle 2", "what": "Between the two ends of its descents, Si2–Si5 breaks.", "unstable_mode_per_cm": "61i", "that_mode_mostly_changes": ["Si2–Si5"], "free_energy_at_25_C_kJ_per_mol": {"ωB97M-V": 17.7, "PBE0-D3(BJ)": 25.7, "r²SCAN-D4": 23.7, "LC-ωPBE-D3(BJ)": 38.7, "ωB97M-V in C-PCM": 7.4}, "energy_without_thermal_terms_by_ωB97M-V_kJ_per_mol": -55.0, "note": "By ωB97M-V, with the thermal terms, it lies under a neighbouring minimum, and so is no barrier from that side.", "centre": "Si2", "centre's_charge": 0.93, "centre's_neighbours": [{"atoms": "Si2–Si5", "group": "SiH₃, which leaves", "length_ang": 3.041, "bond_order": 0.34, "charge": -0.15}, {"atoms": "Si2–O1", "group": "OH", "length_ang": 1.686, "bond_order": 0.7, "charge": -0.91, "hydrogen_bonds_accepted": 0, "angle_from_the_leaving_atom": 82}, {"atoms": "Si2–Si3", "group": "SiH₃", "length_ang": 2.33, "bond_order": 0.94, "charge": 0.33, "angle_from_the_leaving_atom": 77}, {"atoms": "Si2–Sn4", "group": "SnH₃", "length_ang": 2.583, "bond_order": 0.89, "charge": 0.39, "angle_from_the_leaving_atom": 79}, {"atoms": "Si2–O6", "group": "OH", "length_ang": 1.708, "bond_order": 0.62, "charge": -0.91, "hydrogen_bonds_accepted": 1, "angle_from_the_leaving_atom": 176}], "other_imaginary_modes_counted_as_real_per_cm": ["29i"]}, {"point": "intermediate 2", "what": "an intermediate with the bond broken and a new group on the centre", "molecules": "Si₂SnH₈O₂ + SiH₃⁻ + 3 H₂O", "free_energy_at_25_C_kJ_per_mol": {"ωB97M-V": 2.2, "PBE0-D3(BJ)": 11.0, "r²SCAN-D4": 5.1, "LC-ωPBE-D3(BJ)": 24.7, "ωB97M-V in C-PCM": -10.1}, "energy_without_thermal_terms_by_ωB97M-V_kJ_per_mol": -64.8, "centre": "Si2", "centre's_charge": 1.0, "centre's_neighbours": [{"atoms": "Si2–Si5", "group": "SiH₃, which leaves", "length_ang": 4.057, "bond_order": 0, "charge": -0.24}, {"atoms": "Si2–O1", "group": "OH", "length_ang": 1.661, "bond_order": 0.76, "charge": -0.9, "hydrogen_bonds_accepted": 1, "angle_from_the_leaving_atom": 49}, {"atoms": "Si2–Si3", "group": "SiH₃", "length_ang": 2.344, "bond_order": 0.95, "charge": 0.36, "angle_from_the_leaving_atom": 151}, {"atoms": "Si2–Sn4", "group": "SnH₃", "length_ang": 2.597, "bond_order": 0.89, "charge": 0.39, "angle_from_the_leaving_atom": 69}, {"atoms": "Si2–O6", "group": "OH", "length_ang": 1.654, "bond_order": 0.77, "charge": -0.93, "hydrogen_bonds_accepted": 0, "angle_from_the_leaving_atom": 99}]}, {"point": "saddle 3", "what": "Between the two ends of its descents, H10 moves from O1 to Si5.", "unstable_mode_per_cm": "1005i", "that_mode_mostly_changes": ["O1–H10", "Si5–H10"], "free_energy_at_25_C_kJ_per_mol": {"ωB97M-V": 5.7, "PBE0-D3(BJ)": 10.6, "r²SCAN-D4": -1.4, "LC-ωPBE-D3(BJ)": 24.8, "ωB97M-V in C-PCM": -6.0}, "energy_without_thermal_terms_by_ωB97M-V_kJ_per_mol": -52.2, "centre": "Si2", "centre's_charge": 1.02, "centre's_neighbours": [{"atoms": "Si2–Si5", "group": "SiH₃, which leaves", "length_ang": 3.985, "bond_order": 0, "charge": -0.05}, {"atoms": "Si2–O1", "group": "OH", "length_ang": 1.636, "bond_order": 0.83, "charge": -0.96, "hydrogen_bonds_accepted": 1, "angle_from_the_leaving_atom": 46}, {"atoms": "Si2–Si3", "group": "SiH₃", "length_ang": 2.346, "bond_order": 0.95, "charge": 0.34, "angle_from_the_leaving_atom": 150}, {"atoms": "Si2–Sn4", "group": "SnH₃", "length_ang": 2.606, "bond_order": 0.87, "charge": 0.36, "angle_from_the_leaving_atom": 71}, {"atoms": "Si2–O6", "group": "OH", "length_ang": 1.66, "bond_order": 0.75, "charge": -0.94, "hydrogen_bonds_accepted": 0, "angle_from_the_leaving_atom": 101}], "other_changing_bonds": [{"atoms": "O1–H10", "length_ang": 1.194, "bond_order": 0.43}, {"atoms": "Si5–H10", "length_ang": 1.888, "bond_order": 0.48}]}, {"point": "the products' complex", "molecules": "Si₂SnH₇O₂⁻ + SiH₄ + 3 H₂O", "free_energy_at_25_C_kJ_per_mol": {"ωB97M-V": -97.2, "PBE0-D3(BJ)": -72.9, "r²SCAN-D4": -90.5, "LC-ωPBE-D3(BJ)": -79.9, "ωB97M-V in C-PCM": -104.7}, "energy_without_thermal_terms_by_ωB97M-V_kJ_per_mol": -160.9, "centre": "Si2", "centre's_charge": 1.06, "centre's_neighbours": [{"atoms": "Si2–Si5", "group": "SiH₄, which leaves", "length_ang": 4.125, "bond_order": 0, "charge": 0.57}, {"atoms": "Si2–O1", "group": "O", "length_ang": 1.598, "bond_order": 0.95, "charge": -1.05, "hydrogen_bonds_accepted": 2}, {"atoms": "Si2–Si3", "group": "SiH₃", "length_ang": 2.357, "bond_order": 0.92, "charge": 0.3}, {"atoms": "Si2–Sn4", "group": "SnH₃", "length_ang": 2.619, "bond_order": 0.84, "charge": 0.31}, {"atoms": "Si2–O7", "group": "OH", "length_ang": 1.674, "bond_order": 0.72, "charge": -0.94, "hydrogen_bonds_accepted": 0}]}], "barrier": {"at_25_C_kJ_per_mol": {"ωB97M-V": 49.2, "PBE0-D3(BJ)": 56.9, "r²SCAN-D4": 52.8, "LC-ωPBE-D3(BJ)": 52.3, "ωB97M-V in C-PCM": 50.4}, "range_over_the_methods_kJ_per_mol": 7.7, "that_range_as_percent_of_ωB97M-V's_barrier": 16, "by_ωB97M-V_it_runs": "from the reactants' complex to saddle 1", "its_parts_by_ωB97M-V_kJ_per_mol": {"energy_in_a_vacuum": 69.3, "the_continuum": -19.2, "zero_point_energy": -10.1, "thermal_enthalpy": -4.3, "minus_T_times_entropy": 13.5}, "the_same_rise_by_the_structures'_B3LYP-D4_kJ_per_mol": 63.5}, "rates": [{"celsius": 25, "barrier_by_ωB97M-V_kJ_per_mol": 49.2, "log10_of_the_rate_per_second_with_1_mol_per_L_of_etchant": {"ωB97M-V": 4.2, "PBE0-D3(BJ)": 2.8, "r²SCAN-D4": 3.5, "LC-ωPBE-D3(BJ)": 3.6, "ωB97M-V in C-PCM": 4.0}, "log10_of_the_dilute_rate_constant_from_the_separate_reactants_by_ωB97M-V_L_per_mol_s": 7.3}, {"celsius": 80, "barrier_by_ωB97M-V_kJ_per_mol": 51.0, "log10_of_the_rate_per_second_with_1_mol_per_L_of_etchant": {"ωB97M-V": 5.3, "PBE0-D3(BJ)": 4.2, "r²SCAN-D4": 4.8, "LC-ωPBE-D3(BJ)": 4.9, "ωB97M-V in C-PCM": 5.1}}], "net_reaction": {"about": "That bond's reaction with the neutral reagent, between separate molecules in the continuum with no explicit water, each at 1 mol/L but for water, which is pure. Against eight measured equilibria, ωB97M-V's net reactions are 28 kJ/mol (109%) too favourable for the four in which HF replaces a borate's OH, and 6 (47%) off on average for the rest.", "smiles": "O + O[Si]([SiH3])([SiH3])[SnH3] >> O[Si](O)([SiH3])[SnH3] + [SiH4]", "free_energy_at_25_C_kJ_per_mol": {"ωB97M-V": -98.1, "PBE0-D3(BJ)": -75.1, "r²SCAN-D4": -89.5, "LC-ωPBE-D3(BJ)": -83.1, "CCSD(T)": -90.7, "ωB97M-V in C-PCM": -102.5}, "energy_without_thermal_terms_by_ωB97M-V_kJ_per_mol": -82.3}, "starts_in_the_search": 9530, "series": ["Si(SiH₃)(OH)R–SiH₃, in which what changes is the group R on the centre", "Si(SiH₃)(SnH₃)(OH)–SiH₃ with each etchant"], "structures_ang": {"the separate cluster": ["O 1.414 1.613 0.447", "Si 0.271 0.422 0.126", "Si -1.007 0.221 2.083", "Si -1.113 1.021 -1.680", "Sn 1.419 -1.844 -0.406", "H 2.071 1.806 -0.241", "H -0.157 -0.187 3.232", "H -1.680 1.503 2.425", "H -2.046 -0.820 1.862", "H -1.848 2.286 -1.410", "H -2.104 -0.064 -1.911", "H -0.313 1.202 -2.921", "H 0.260 -3.073 -0.717", "H 2.404 -2.367 0.903", "H 2.428 -1.717 -1.792"], "the reactants' complex": ["O 0.036 0.813 0.095", "Si -0.334 -0.488 -0.796", "Si 1.321 -1.036 -2.382", "Sn -0.605 -2.610 0.693", "Si -2.370 -0.262 -1.964", "O -0.348 0.693 2.716", "O 2.442 0.895 3.017", "O 2.575 1.487 0.268", "O -1.469 2.978 -0.223", "H -0.733 -0.178 2.899", "H 0.880 -2.204 -3.197", "H 1.597 0.089 -3.320", "H 2.613 -1.402 -1.736", "H -1.539 -2.284 2.112", "H 0.899 -3.231 1.270", "H -1.385 -3.934 -0.092", "H -2.333 0.836 -2.971", "H -2.686 -1.524 -2.691", "H -3.504 0.022 -1.040", "H -0.244 0.721 1.717", "H 1.466 0.780 3.040", "H 2.609 1.135 2.078", "H 2.641 2.432 0.066", "H 1.599 1.263 0.166", "H -0.905 2.161 -0.096", "H -2.222 2.850 0.371"], "saddle 1": ["O -0.093 -2.774 2.290", "Si 0.013 -1.309 1.427", "Si 2.121 -0.359 1.815", "Sn -0.325 -1.890 -1.070", "Si -1.770 -0.062 2.287", "O -1.607 1.672 -1.381", "O 0.120 1.177 0.259", "O 1.983 1.816 -1.643", "O -0.131 1.531 -3.539", "H 0.578 -3.446 2.097", "H 2.935 -1.275 2.673", "H 2.036 0.938 2.538", "H 2.893 -0.153 0.563", "H -0.150 -3.594 -1.308", "H 0.797 -1.141 -2.134", "H -1.900 -1.499 -1.647", "H -1.304 1.178 2.964", "H -2.517 -0.861 3.304", "H -2.742 0.317 1.231", "H -2.253 0.953 -1.346", "H -0.736 1.411 -0.497", "H 0.107 1.891 0.913", "H 1.371 1.762 -2.409", "H 1.392 1.573 -0.884", "H -0.067 0.593 -3.774", "H -0.748 1.551 -2.732"], "intermediate 1": ["O 0.307 -2.127 2.324", "Si 0.400 -0.736 1.159", "Si 2.754 -0.619 1.165", "Sn -0.940 0.834 2.748", "Si -0.749 -2.117 -0.363", "O -1.968 1.419 -1.091", "O 0.408 0.646 -0.162", "O 1.240 0.228 -2.728", "O -1.322 1.021 -3.732", "H 0.765 -1.978 3.165", "H 3.403 -1.276 2.338", "H 3.253 0.789 1.130", "H 3.321 -1.280 -0.050", "H -2.652 0.561 2.718", "H -0.785 2.534 2.432", "H -0.537 0.667 4.429", "H -1.955 -2.727 0.272", "H 0.112 -3.264 -0.782", "H -1.213 -1.460 -1.614", "H -2.096 2.341 -0.825", "H -1.084 1.154 -0.701", "H 0.841 1.460 0.137", "H 0.416 0.477 -3.196", "H 0.998 0.349 -1.775", "H -1.617 1.233 -2.810", "H -1.300 1.874 -4.190"], "saddle 2": ["O 0.192 0.416 -2.422", "Si 0.176 0.639 -0.751", "Si 0.176 2.779 0.171", "Sn 1.533 -1.090 0.604", "Si 3.008 1.620 -1.263", "O -1.454 0.189 -0.512", "O -2.222 -0.102 2.072", "O -2.124 -2.413 -1.081", "O -2.201 -2.821 1.646", "H 1.058 0.570 -2.827", "H -1.105 3.148 0.861", "H 1.253 2.883 1.193", "H 0.399 3.835 -0.854", "H 0.656 -2.417 1.310", "H 2.337 -0.342 1.937", "H 2.786 -1.855 -0.310", "H 3.548 1.063 -2.575", "H 3.363 3.084 -1.465", "H 4.149 1.218 -0.347", "H -1.714 -0.714 -0.823", "H -3.090 0.305 2.210", "H -1.980 0.103 1.132", "H -3.005 -2.545 -1.463", "H -2.217 -2.649 -0.125", "H -1.268 -3.045 1.797", "H -2.256 -1.862 1.885"], "intermediate 2": ["O 0.869 0.127 -1.003", "Si 1.068 1.015 0.387", "Si 2.507 2.798 -0.109", "Sn 2.011 -0.539 2.242", "Si -0.178 -2.806 -0.170", "O -0.359 1.681 0.893", "O -3.363 0.134 -1.302", "O -1.150 1.006 -2.650", "O -2.337 -0.106 1.220", "H 0.581 -0.853 -0.827", "H 1.973 3.645 -1.212", "H 2.702 3.659 1.089", "H 3.835 2.270 -0.523", "H 2.733 0.380 3.515", "H 3.240 -1.607 1.680", "H 0.810 -1.514 2.999", "H -1.243 -2.700 0.924", "H 0.656 -3.896 0.490", "H -0.973 -3.694 -1.120", "H -1.105 1.042 1.073", "H -3.624 -0.725 -1.668", "H -2.579 0.416 -1.839", "H -1.026 0.618 -3.529", "H -0.382 0.688 -2.116", "H -1.914 -0.984 1.234", "H -2.755 -0.055 0.322"], "saddle 3": ["O 0.839 -0.020 -1.006", "Si 1.057 0.945 0.297", "Si 2.539 2.686 -0.229", "Sn 1.987 -0.494 2.260", "Si -0.141 -2.824 -0.194", "O -0.347 1.673 0.802", "O -3.319 -0.145 -1.310", "O -1.119 0.549 -2.768", "O -2.336 -0.105 1.235", "H 0.496 -1.130 -0.730", "H 2.038 3.517 -1.360", "H 2.759 3.585 0.938", "H 3.859 2.121 -0.623", "H 2.640 0.482 3.529", "H 3.267 -1.556 1.803", "H 0.804 -1.491 3.026", "H -0.872 -3.669 -1.216", "H -1.187 -2.775 0.907", "H 0.807 -3.848 0.391", "H -1.097 1.053 1.016", "H -4.011 0.518 -1.455", "H -2.554 0.149 -1.869", "H -1.084 1.496 -2.971", "H -0.366 0.391 -2.136", "H -1.918 -0.977 1.332", "H -2.739 -0.130 0.329"], "the products' complex": ["O -0.867 -0.365 -0.624", "Si 0.631 -0.904 -0.485", "Si 0.774 -2.965 0.650", "Sn 2.141 0.840 0.756", "Si -1.815 1.234 2.058", "O -0.960 1.938 -1.837", "O 1.403 -1.162 -1.948", "O -2.812 -2.010 0.041", "O 1.336 1.307 -3.195", "H -1.203 -0.053 2.459", "H 0.115 -4.081 -0.086", "H 0.123 -2.864 1.986", "H 2.193 -3.361 0.881", "H 1.978 2.461 0.169", "H 1.880 0.975 2.461", "H 3.837 0.508 0.616", "H -3.021 1.005 1.228", "H -2.229 1.959 3.290", "H -0.839 2.076 1.331", "H -0.816 2.620 -1.164", "H 1.464 -0.341 -2.497", "H -0.977 1.063 -1.323", "H -2.847 -2.006 1.008", "H -2.075 -1.367 -0.192", "H 2.062 1.849 -2.851", "H 0.526 1.643 -2.730"]}, "run_times": ["search by a learned potential (OrbMol-v2) plus a model of solvation (26 atoms): 1,194 s on 32 vCPUs (Intel Xeon).", "convergence of saddles, with the descents to their ends, by B3LYP-D4 in C-PCM water, in PySCF, 3 runs (26 atoms): 607 to 758 s each on 8 vCPUs (AMD EPYC, Intel Xeon).", "relaxation of the lowest candidates by B3LYP-D4 in C-PCM water, in PySCF, 5 runs (26 atoms): 91 to 580 s each on 8 vCPUs (AMD EPYC, Intel Xeon).", "vibrations by B3LYP-D4 in C-PCM water, in PySCF, 9 runs (13 to 26 atoms): 119 to 1,182 s each on 16 vCPUs (AMD EPYC, Intel Xeon).", "search by a learned potential (OrbMol-v2) plus a model of solvation, 3 runs (11 to 15 atoms): 61 to 298 s each on 16 vCPUs (AMD EPYC).", "relaxation of the lowest candidates by B3LYP-D4 in C-PCM water, in PySCF, 5 runs (3 to 15 atoms): 15 to 351 s each on 4 vCPUs (AMD EPYC).", "vibrations by B3LYP-D4 in C-PCM water, in PySCF, 3 runs (3 to 11 atoms): 7 to 101 s each on 4 vCPUs (AMD EPYC).", "search by a learned potential (OrbMol-v2) plus a model of solvation, 2 runs (3 to 5 atoms): 10 to 16 s each on 4 vCPUs (AMD EPYC).", "def2-TZVPD single points in PySCF, in four functionals in SMD water, and in ωB97M-V also in C-PCM and a vacuum, 12 runs (3 to 26 atoms): 18 to 1,064 s each on 4 vCPUs (AMD EPYC)."]}